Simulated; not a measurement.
{"formula": "Ca3Ag2Si4", "space_group": "C2/m", "property": "orbital make-up of the electronic states", "method": {"name": "r²SCAN, with Löwdin's projections of the states", "program": "our DFT code", "known_error": "In our tests on 61 crystals, our DFT code and VASP agreed within 0.05 eV on a centre and 1 point on a share nine times in ten, but another choice of orbitals often changes a share by 10 to 60% of itself, and typically moves a centre by 0.1 eV, or by 0.3 for an early metal's d and 0.7 for a metal's p."}, "notes": ["Our DFT code projects the states on free atoms' orbitals, made orthogonal by Löwdin's method, and our own script averages over energy, so counts and shares are approximate.", "A shell's centre is the mean energy of the middle 80% of its filled states, over all its element's atoms, and its marks are the means around their 10% and 90% points. Its count includes its share of the bonds, so a formally empty shell has one too.", "Energies are from the Fermi level, and states are counted down to −12 eV, or −17 for Si 3p. A shell may have gaps between its marks, so its centre is a mean and needn't be a level. Weight in a distant band can pull a mark far out, and the centre too.", "Densities of states are of both spins, and are converged to about 5%, except beside narrow peaks and in dips. Those at the Fermi level are averaged over about 0.1 eV, so beside a steep edge they take in its tail.", "The rest of the states lies in shells that aren't named, such as most elements' outer s, or in no orbital, as between the atoms. Most metals' empty p shells aren't projected on, so their neighbours' counts and shares take in part of that weight.", "The empty d shell of Ca is projected on for the shares, and not for the counts.", "The d shell of Ca is wide enough to take in part of the neighbours' states, so its weight at the Fermi level can be too high."], "structure": {"cell": {"a": 11.397, "b": 4.095, "c": 8.574, "beta": 100.68}, "sites": [["Ca", "2a", 0, 0, 0], ["Ca", "4i", 0.3361, 0, 0.332], ["Ag", "4i", 0.3879, 0, 0.7227], ["Si", "4i", 0.0516, 0, 0.3977], ["Si", "4i", 0.2789, 0, 0.9444]], "relaxed_in": "r²SCAN", "starting_structure": "a calculated one from the Alexandria database"}, "values": {"filled_shells": {"Ag 4d": {"electrons_per_atom": 9.8, "centre_eV": -5.63, "lower_mark_eV": -6.5, "upper_mark_eV": -4.6}, "Si 3p": {"electrons_per_atom": 3.6, "centre_eV": -2.8, "lower_mark_eV": -6.6, "upper_mark_eV": -0.6}}, "states_at_the_fermi_level_per_eV_per_atom": 0.38, "mean_states_per_eV_per_atom_in_ranges_from_the_fermi_level": {"−1.5 to 0 eV": 0.4, "−0.3 to 0 eV": 0.37, "0 to 0.3 eV": 0.37, "0 to 1.5 eV": 0.33}, "shares_at_the_fermi_level_percent": {"Si 3p": 47, "Ca 3d": 34, "Ag 4d": 4, "the rest": 15}, "states_at_the_fermi_level_per_eV_per_atom_of_its_element": {"Ca 3d": 0.39, "Ag 4d": 0.064, "Si 3p": 0.41}}, "ground_state": {"method": "r²SCAN", "program": "our DFT code", "energy_above_hull_meV_per_atom": 51, "magnetic_order": "none"}, "notes_on_the_results": {"notes": ["Within 1.5 eV of the Fermi level the density of states, per eV and atom and averaged over about 0.1 eV, is highest (0.50) at the lower end of that range. Within 1.5 eV of the Fermi level it is lowest (0.15) at +0.60 eV."]}, "run_times": {"this_property": ["Our DFT code, r²SCAN single point with density of states, 2 runs (9 atoms, 405 k-points, 2,312-point k-mesh for the density of states): 31 to 34 s each on 16 vCPUs (AMD EPYC).", "Of these, the runs added for the analysis of the shells (methods run: r²SCAN) used 9.1 vCPU-minutes.", "Of these, the runs added for the analysis of the Fermi level (methods run: r²SCAN) used 8.3 vCPU-minutes.", "A calculation may also rest on runs that weren't added for it."]}}